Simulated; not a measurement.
{"formula": "Ti3SCl7", "space_group": "P3", "property": "magnetic ground state among collinear orders", "method": {"name": "r²SCAN+U+rVV10 (U = 1.4 eV on Ti)", "program": "dft", "known_error": "On oxides and halides with a U in our tests, it told rightly whether a magnet has a net moment or is an antiferromagnet in 158 of 184, missed measured ordered moments by 0.3 μB on average, and gave an order to 10 of 11 that really have none. Its competing phases and elements may have used any of our builds. Put on one zero, their energies agreed within 0.13 meV per atom in nine of ten, but about one magnetic run in fifty ended in another state."}, "notes": ["The moments are spins alone, and a site's is that within a sphere whose radius is about 0.4 of its atom's shortest bond.", "In our tests on five chlorides and bromides, the gap in r²SCAN with a U was up to 1.5 eV too narrow.", "A U can give moments to a compound with one d electron that really has none, as it does the metal SrVO₃, and VO₂, whose ions really pair.", "With a U, an order of the d orbitals can distort a crystal far more than it really does."], "caution": "Some of these results are doubtful; see the notes after them.", "structure": {"cell": {"a": 7.054, "c": 5.843}, "sites": [["Ti", "3d", 0.157, 0.3167, 0], ["S", "1a", 0, 0, 0.7553], ["Cl", "1b", "1/3", "2/3", 0.2452], ["Cl", "3d", 0.009, 0.5012, 0.7765], ["Cl", "3d", 0.3252, 0.1711, 0.2446]], "relaxed_in": "r²SCAN+U+rVV10 (U = 1.4 eV on Ti)", "starting_structure": "a calculated one, made by putting other elements into a structure from the Materials Project or the Crystallography Open Database and relaxing it with the learned potential PET-OMat"}, "values": {"magnetic_order": "ferromagnetic", "kind_of_order_is_decided_in_this_method": false, "net_moment_μB_per_formula_unit": 3.0, "magnetisation_T": 0.14, "site_moments_μB": {"Ti": 0.81}, "list_of_orders_from_another_structure_or_filling": [{"order": "parallel spins", "energy_meV_per_magnetic_atom": 0}, {"order": "spins opposed in none of the Ti–Ti pairs at 3.36 Å, none at 3.70 Å, all at 5.82 Å and none at 6.12 Å", "energy_meV_per_magnetic_atom": 0.7}, {"order": "spins opposed in 2/3 of the Ti–Ti pairs at 3.36 Å, 2/3 at 3.70 Å, all at 5.82 Å and 1/3 at 6.12 Å", "energy_meV_per_magnetic_atom": 0.8}, {"order": "spins opposed in 2/3 of the Ti–Ti pairs at 3.36 Å, 2/3 at 3.70 Å, all at 5.82 Å and 2/3 at 6.12 Å", "energy_meV_per_magnetic_atom": 1.2}]}, "ground_state": {"method": "r²SCAN+U+rVV10", "program": "dft", "energy_above_hull_meV_per_atom": 12}, "notes_on_the_results": {"notes": ["Opposed spins lay about as low or lower in the rougher runs, and that order may not have been relaxed in the structure by which parallel spins then gained, so the kind of order isn't decided.", "By their coarse meshes of k-points, the list's energies can be several meV off.", "The runs in the list of orders had another structure, spin state or filling of the orbitals than the ground state, so their energies don't measure the coupling of its spins.", "The crystal's relaxation began in space group P3m1 with 11 atoms in the primitive cell, and didn't keep that symmetry.", "This is the lowest state found from 15 collinear starts. The list's distances and energies, per Ti, are from rougher runs with fewer k-points, on the structure to which parallel spins first relaxed. With the two compared states relaxed and with the full k-points, the best other state (spins opposed in 2/3 of the pairs at 3.36 Å, 2/3 at 3.70 Å, all at 5.82 Å and 1/3 at 6.12 Å) lies 8.4 meV per Ti higher. The list leaves out further states, from +1.3 up.", "Parallel spins gain 21 meV per Ti by a distortion that changes the crystal's symmetry, to which an opposed order led.", "Another order, which lay 0.7 meV per Ti above parallel spins in the rougher runs, has no final run on this state's structure. So their lead may be smaller.", "The electrons with a U may settle in several states, and this is the lowest that a search found in this cell. The orbitals with a U have less symmetry than the starting structure, and the atoms were free to follow."]}}